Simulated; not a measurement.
{"formula": "Sn4As3", "space_group": "R-3m", "property": "the optical frequencies, with the atoms that move in each", "method": {"name": "lattice dynamics at Γ, starting from the crystal as relaxed in HSEsol", "program": "our DFT code", "run_in": "HSEsol", "as_run": ["Our DFT code calculated the vibrations at Γ from displacements in HSEsol, for the relaxed crystal. No second code here has checked a metal's vibrations in a hybrid."], "in_general": "The harmonic frequencies at the zone centre of the primitive cell are calculated in the ground state's own method and magnetic order, for a metal or an insulator. They leave out the longitudinal shift, anharmonicity and the rest of the zone, so they can't show that a crystal is stable. Against 15 or more crystals' measurements, r²SCAN's and HSE06's highest frequency was typically 2 or 3% off, more if soft. Our DFT code gives the force constants, or VASP the forces on displaced atoms, from which our own scripts take them. The scripts impose the crystal's symmetry and the acoustic sum rule, and find the modes."}, "caution": "Some of these results are doubtful; see the notes after them.", "structure": {"cell": {"a": 4.046, "c": 36.599}, "sites": [["Sn", "6c", 0, 0, 0.1348], ["Sn", "6c", 0, 0, 0.2894], ["As", "3a", 0, 0, 0], ["As", "6c", 0, 0, 0.4302]], "relaxed_in": "HSEsol", "starting_structure": "a calculated one from the Materials Project"}, "values": {"lowest_optical_vibration_at_Γ_in_cm⁻¹": 42, "highest_vibration_at_Γ_without_the_longitudinal_shift_in_cm⁻¹": 177}, "notes_on_the_results": {"notes": ["Our DFT code calculated the vibrations at Γ from displacements in HSEsol, for the relaxed crystal. No second code here has checked a metal's vibrations in a hybrid.", "Optical vibrations at Γ in cm⁻¹, each with the element that has the largest share of its kinetic energy: 42 (×2, 79% Sn), 52 (×2, 71% Sn), 68 (70% Sn), 80 (61% Sn), 84 (×2, 95% Sn), 118 (76% As), 120 (×2, 78% As), 137 (88% Sn), 158 (×2, 65% As), 167 (×2, 68% As), 172 (50% Sn), 177 (62% As).", "Each element's frequency in cm⁻¹, if one of its atoms moved in every primitive cell, all in step, with the other atoms held, as a root mean square over sites and directions: Sn 98 and As 128. The root mean square of all the frequencies at Γ, with the three acoustic ones as zero, is 112 cm⁻¹."]}, "run_times": {"this_calculation": ["Our DFT code, HSEsol finite-difference Γ-point phonons with their ground state (7 atoms, 675 k-points): 74 min on 32 vCPUs (Intel Xeon).", "Our DFT code, r²SCAN single point with band energies (7 atoms, 338 k-points, bands at 140 k-points): 13 s on 4 vCPUs (Intel Xeon).", "Together these used 39 vCPU-hours."]}}